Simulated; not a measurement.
{"formula": "CaAu2Al3", "space_group": "C2/m", "property": "plasma frequency and Fermi velocity", "method": {"name": "r²SCAN", "program": "The DFT code and BoltzTraP2 26.3.1", "known_error": "In our tests on 28 metals, its plasma frequencies missed the measured ones by 13% in the median and were mostly too high, most of all in the magnets Fe and FeSn, at 1.7 and 2.6 times the measured."}, "notes": ["BoltzTraP2 interpolated the bands from 3326 irreducible k-points. The sums over the Fermi surface are at 300 K, without spin–orbit coupling. The plasma frequency is Drude's, unscreened. All electrons are taken to have one mean free path λ, which isn't calculated. Correlations that make electrons heavier are left out."], "values": {"plasma_frequency_eV": 4.57, "rms_fermi_velocity_1e5_m_per_s": 6.74, "resistivity_times_mean_free_path_1e-16_ohm_m2": 17.3, "lowest_plasma_frequency_eV": 3.47, "highest_plasma_frequency_eV": 5.94, "resistivity_times_mean_free_path_along_best_axis_1e-16_ohm_m2": 11.0, "resistivity_times_mean_free_path_along_worst_axis_1e-16_ohm_m2": 27.0}, "structure": {"cell": {"a": 16.853, "b": 4.203, "c": 10.328, "beta": 107.34}, "sites": [["Ca", "2a", 0, 0, 0], ["Ca", "4i", 0.1563, 0, 0.7042], ["Au", "4i", 0.1998, 0, 0.1284], ["Au", "4i", 0.3578, 0, 0.5432], ["Au", "4i", 0.4725, 0, 0.2174], ["Al", "2d", 0, 0.5, 0.5], ["Al", "4i", 0.0415, 0, 0.3595], ["Al", "4i", 0.2125, 0, 0.3863], ["Al", "4i", 0.3272, 0, 0.0339], ["Al", "4i", 0.3719, 0, 0.7998]], "relaxed_in": "r²SCAN", "starting_structure": "a calculated one from the Alexandria database"}, "ground_state": {"method": "r²SCAN", "program": "dft", "energy_above_hull_meV_per_atom": 23, "magnetic_order": "none"}, "notes_on_the_results": {"notes": ["The plasma frequency is 5.94 eV along b, 3.89 along [10−1] and 3.47 at 26° from the normal to the ab plane, with a root mean square of 4.57. On their own k-mesh, these sums have 0.34 states per eV and atom at the Fermi level.", "The resistivity times λ is 11.0 × 10⁻¹⁶ Ω m² along b, 21.7 at 10° from [10−1] and 27.0 at 19° from [101], with a harmonic mean of 17.3."]}, "run_times": {"this_property": ["r²SCAN single point with band energies, 13 runs (18 atoms, 144 k-points): from 19 s (bands at 69 k-points) to 57 s (bands at 832 k-points) on 16 vCPUs (AMD EPYC), summing to 7.5 min.", "BoltzTraP2, band interpolation and Boltzmann transport, 4 runs (18 atoms): from 3 s (8 bands, 69 irreducible k-points) to 12 s (10 bands, 1,472 irreducible k-points) on 4 vCPUs (Intel Xeon), summing to 26 s.", "BoltzTraP2, band interpolation and Boltzmann transport (18 atoms, 10 bands, 3,326 irreducible k-points): 49 s on 32 vCPUs (AMD EPYC).", "Together these used 2.5 vCPU-hours."]}}